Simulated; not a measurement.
{"formula": "Y3Ru8B6", "space_group": "Fmmm", "property": "electric field gradients and quadrupole couplings", "method": {"name": "r²SCAN", "program": "dft", "known_error": "In our tests on 74 crystals, none a known magnet or with a U, 83 quadrupole couplings lay typically 10% from the measured ones, but small ones can be far off, and in four salts with nearly degenerate d orbitals Fe's Mössbauer splittings were mostly 1.6 to 3 times too large."}, "notes": ["The gradients are for atoms at rest. Vzz is the tensor's principal value of largest size. A coupling is the size of eQVzz/h, for the isotope's tabulated quadrupole moment Q (Stone, IAEA, INDC(NDS)-0833, 2021). A site's number counts its element's sites in the structure's order.", "The gradients are those of the magnetic state, whose order, uneven filling of the orbitals or slight distortion can give a site a gradient or an asymmetry that the structure's symmetry forbids. Where it makes a site's atoms differ, the largest is given. An NQR line leaves out the hyperfine field of that order, which would split it."], "caution": "The crystal's structure or ground state is in some doubt; see the notes after the results.", "values": {"sites": {"Y1": {"Vzz_1e21_V_per_m2": 7.6, "asymmetry": 0.22}, "Y2": {"Vzz_1e21_V_per_m2": -9.41, "asymmetry": 0.45}, "Ru1": {"Vzz_1e21_V_per_m2": 13.1, "asymmetry": 0.65, "isotope": "101Ru", "quadrupole_coupling_size_MHz": 146, "highest_NQR_line_MHz": 40.9}, "Ru2": {"Vzz_1e21_V_per_m2": 8.57, "asymmetry": 0.51, "isotope": "101Ru", "quadrupole_coupling_size_MHz": 95.4, "highest_NQR_line_MHz": 27.3}, "Ru3": {"Vzz_1e21_V_per_m2": 7.45, "asymmetry": 0.52, "isotope": "101Ru", "quadrupole_coupling_size_MHz": 82.8, "highest_NQR_line_MHz": 23.7}, "B1": {"Vzz_1e21_V_per_m2": 0.34, "asymmetry": 0.65, "Vzz_axis": "along b", "isotope": "11B", "quadrupole_coupling_size_MHz": 0.333, "highest_NQR_line_MHz": 0.178}, "B2": {"Vzz_1e21_V_per_m2": 0.9, "asymmetry": 0.65, "Vzz_axis": "at 87° to its shortest bond (to Ru)", "isotope": "11B", "quadrupole_coupling_size_MHz": 0.887, "highest_NQR_line_MHz": 0.473}}}, "structure": {"cell": {"a": 5.485, "b": 9.466, "c": 17.525}, "sites": [["Y", "4a", 0, 0, 0], ["Y", "8i", 0, 0, 0.1807], ["Ru", "8f", 0.25, 0.25, 0.25], ["Ru", "8i", 0, 0, 0.4163], ["Ru", "16j", 0.25, 0.25, 0.0877], ["B", "8h", 0, 0.3234, 0], ["B", "16m", 0, 0.1582, 0.3269]], "relaxed_in": "r²SCAN", "starting_structure": "a guess, made by putting other elements into another crystal's structure, and relaxing or resizing it with learned potentials"}, "ground_state": {"method": "r²SCAN", "program": "dft", "energy_above_hull_meV_per_atom": 11, "magnetic_order": "ferromagnetic", "kind_of_order_is_decided_in_this_method": false}, "notes_on_the_results": {"notes": ["By Löwdin's projections, B1's p orbital along the axis of Vzz holds 0.82 electrons, and the two across it 0.84 each on average; B2's p orbital along the axis of Vzz holds 0.79 electrons, and the two across it 0.87 each on average. These counts move charge from anions to cations, so they compare only between sites with like neighbours, and to about 0.03 electron. In our tests an imbalance of under 0.2 electron followed the gradient poorly.", "At Y1, Y2, Ru1, Ru2 and Ru3, a coarser mesh of k-points may change the gradient by up to a quarter, or by 0.04 × 10²¹ V/m² where it is small.", "The remaining notes are on the crystal's structure and ground state.", "The magnetic order is undecided, since the lowest states are too close to rank with confidence. DFT often gives a metal weak moments that the real one lacks, so this one's may not be real."]}, "run_times": {"this_property": ["r²SCAN single point with electric field gradients, 2 runs (17 atoms, spin-polarised): 51 s (384 k-points) and 72 s (864 k-points) on 16 vCPUs (AMD EPYC).", "r²SCAN single point (17 atoms, 384 k-points, spin-polarised): 65 s on 16 vCPUs (AMD EPYC).", "Together these used 50 vCPU-minutes."]}}